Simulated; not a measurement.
{"formula": "Zn(NH3)2Se4", "space_group": "P2_1", "property": "Seebeck coefficient against doping and temperature", "of": {"carriers": "electrons"}, "method": {"name": "Boltzmann equation at a constant relaxation time, on HSE06's bands with spin–orbit coupling, as our own script fitted them to its levels and r²SCAN's", "program": "The DFT code and BoltzTraP2 26.3.1", "known_error": "In our only tests with gaps over 1 eV in r²SCAN, on three oxides and TiCoSb, whose gaps reach 2.2 eV, it fell short of all 14 measured coefficients, typically by a third. Our checks add no k-points between the lines that a note describes, so a value can occasionally be off by several times what they show, above all where many bands cross near an edge, as in a supercell."}, "notes": ["Each mass is that of one parabolic band with as many electrons and the same conductivity or Seebeck coefficient.", "While one sign of carrier conducts, the coefficient depends on how the relaxation time changes with energy, and not on its length. The second set of values has scattering in proportion to the density of states, which in doped crystals missed measurements by more, nearly always falling short, and sometimes had the wrong sign.", "The highest power factor is sought among the dopings of 10¹⁷ to 10²¹ per cm³ that give the coefficient the carriers' own sign, and leave the Fermi level within 0.5 eV of the gap.", "Doping only moves the Fermi level in the static crystal's bands, which is crude at 10²¹ per cm³. Phonon drag and polarons are left out, and whether the crystal can be so doped or so heated isn't calculated.", "The remaining notes are on the crystal's structure and ground state.", "The gap in r²SCAN+rVV10 is typically 20 to 30% too narrow, by our tests."], "caution": "Some of these results are doubtful; see the notes after them.", "structure": {"cell": {"a": 5.75, "b": 11.36, "c": 6.334, "beta": 113.74}, "sites": [["Zn", "2a", 0.1708, 0, 0.1148], ["N", "2a", 0.1521, 0.1176, 0.8659], ["N", "2a", 0.1884, 0.5072, 0.8945], ["H", "2a", 0.0307, 0.6411, 0.2338], ["H", "2a", 0.1887, 0.5135, 0.7339], ["H", "2a", 0.2284, 0.0868, 0.7556], ["H", "2a", 0.3056, 0.4385, 0.9737], ["H", "2a", 0.2748, 0.5818, 0.9806], ["H", "2a", 0.2472, 0.1932, 0.937], ["Se", "2a", 0.0302, 0.8197, 0.6162], ["Se", "2a", 0.2853, 0.8092, 0.0199], ["Se", "2a", 0.3847, 0.2758, 0.4246], ["Se", "2a", 0.4621, 0.0709, 0.4878]], "relaxed_in": "r²SCAN+rVV10", "starting_structure": "a calculated one from the Materials Project"}, "values": {"net_doping_per_cm3": [1e+18, 1e+19, 1e+20, 1e+21], "seebeck_coefficient_microvolt_per_K": {"300 K": [-533, -336, -148, -31], "600 K": [-604, -406, -210, -63], "900 K": [-648, -450, -254, -92]}, "seebeck_coefficient_with_scattering_by_density_of_states_microvolt_per_K": {"300 K": [-491, -298, -132, 5], "600 K": [-578, -381, -188, -12], "900 K": [-615, -417, -220, -39]}, "seebeck_coefficient_by_axis_microvolt_per_K": {"best conducting": {"300 K": [-533, -336, -148, -24], "600 K": [-603, -405, -209, -52], "900 K": [-644, -445, -249, -79]}, "second": {"300 K": [-536, -339, -149, -45], "600 K": [-606, -408, -213, -86], "900 K": [-659, -460, -266, -119]}, "third": {"300 K": [null, null, null, null], "600 K": [null, null, null, null], "900 K": [null, null, null, null]}}, "conductivity_over_relaxation_time_1e18_per_ohm_m_s": {"300 K": [0.052, 0.52, 5.0, 40], "600 K": [0.049, 0.49, 4.8, 39], "900 K": [0.046, 0.46, 4.5, 38]}, "conductivity_over_relaxation_time_by_axis_1e18_per_ohm_m_s": {"best conducting": {"300 K": [0.11, 1.1, 11, 87], "600 K": [0.11, 1.1, 11, 83], "900 K": [0.1, 1.0, 9.9, 78]}, "second": {"300 K": [0.039, 0.39, 3.9, 32], "600 K": [0.038, 0.38, 3.7, 34], "900 K": [0.036, 0.36, 3.6, 35]}, "third": {"300 K": [null, null, null, null], "600 K": [null, null, null, null], "900 K": [null, null, null, null]}}, "undoped_seebeck_coefficient_microvolt_per_K": {"900 K": -699}, "undoped_seebeck_coefficient_with_scattering_by_density_of_states_microvolt_per_K": {"900 K": -979}, "undoped_seebeck_coefficient_by_axis_microvolt_per_K": {"best conducting": {"900 K": -1033}, "second": {"900 K": -492}, "third": {"900 K": 793}}, "undoped_conductivity_over_relaxation_time_1e18_per_ohm_m_s": {"900 K": 0.00018}, "undoped_conductivity_over_relaxation_time_by_axis_1e18_per_ohm_m_s": {"best conducting": {"900 K": 0.00034}, "second": {"900 K": 0.00015}, "third": {"900 K": 5.5e-05}}, "undoped_carriers_of_each_sign_per_cm3": {"900 K": 3200000000000000.0}, "fermi_level_above_the_conduction_band_bottom_eV": {"300 K": [-0.09, -0.03, 0.05, 0.3], "600 K": [-0.24, -0.12, 0.01, 0.29], "900 K": [-0.41, -0.23, -0.04, 0.27]}, "conductivity_mass_in_electron_masses": {"300 K": [0.55, 0.55, 0.56, 0.7], "600 K": [0.58, 0.58, 0.59, 0.71], "900 K": [0.61, 0.61, 0.62, 0.74]}, "seebeck_mass_in_electron_masses": {"300 K": [1.4, 1.4, 1.3, 1.0], "600 K": [1.2, 1.2, 1.1, 1.1], "900 K": [1.1, 1.1, 1.1, 1.1]}, "highest_power_factor_over_relaxation_time_1e10_W_per_m_K2_s": {"300 K": 11, "600 K": 22, "900 K": 36}, "doping_at_that_power_factor_per_cm3": {"300 K": 9e+19, "600 K": 2e+20, "900 K": 3e+20}, "seebeck_coefficient_at_that_power_factor_microvolt_per_K": {"300 K": -160, "600 K": -166, "900 K": -156}, "gap_of_these_bands_eV": 1.8}, "ground_state": {"method": "r²SCAN+rVV10", "program": "dft", "energy_above_hull_meV_per_atom": 0, "magnetic_order": "none"}, "notes_on_the_results": {"notes": ["The bands are r²SCAN's, corrected by a fit to HSE06's own levels at 37 k-points. Near the edges the fit misses a point that is left out of it by about 4 meV, on average.", "The bands have a gap of 1.80 eV, against a gap of 1.25 eV in r²SCAN with spin–orbit coupling.", "Within 0.3 eV of their bottom, the conduction bands have minima at a point near k = (0.49, 0, −0.32) (2 valleys, in one spin–orbit branch), at the zone-boundary point k = (0.5, 0, −0.5) (one valley, in one spin–orbit branch, 0.02 eV higher) and at the zone-boundary point k = (0.5, 0, 0) (one valley, 0.28 eV higher). Here k is in the reciprocal axes of the conventional cell. Valleys with a barrier of under 15 meV between them count as one. Where the coupling parts the spins, a valley that is named for a point may lie beside it. Where two bands cross, the interpolation can make the crossing look like a valley.", "The sums count the calculated bands' states within 1.2 eV of the band edges, with BoltzTraP2's limit on the Fermi function's argument (fd._FD_XMAX) set to 60. For the second set, our script finds the mean squared velocity at each energy in bins of 0.005 meV, on up to eight randomly shifted k-meshes.", "BoltzTraP2 interpolated the bands from 1,260 k-points that symmetry leaves distinct, and misses further points near the edges by about 1 meV. The crystal's lattice planes lie up to 11.4 Å apart, so each k-point near a band edge was put on a line of 12 across the zone, at right angles to those planes. As a check, the sums were repeated with lines of half as many, and with a Fourier series that is smoother from one line to the next, each time with other random shifts. That changes the given tables of Seebeck coefficients and conductivities by 4% or less, with a coefficient's size taken as at least 86 μV/K and at most 500. The values along an axis are null wherever it conducts under 2% as well as the best, since the fit's errors of a few meV can exceed the bands' own dispersion along it.", "The undoped values hang on the gap, and the coefficient above all on the assumption that electrons and holes have the same relaxation time. At 900 K they hold only for a perfect crystal, since a real one's defects can outnumber so few carriers. At 300 and 600 K so few carriers cross the gap that they aren't given.", "The values without an axis are for grains of all orientations side by side. In so low a symmetry the axes are the conductivity's principal ones, which are found anew at each doping and temperature. It can conduct under 5% as well along the third as it does at best, so the coefficient there is of little use."]}, "run_times": {"this_property": ["r²SCAN single point, 2 runs (26 atoms): 14 s (24 k-points) and 63 s (126 k-points) on 4 vCPUs.", "r²SCAN single point with band energies, 3 runs (26 atoms, 24 k-points): from 38 s (bands at 78 k-points) to 57 s (bands at 39 k-points) on 4 vCPUs, summing to 2.5 min.", "r²SCAN single point with band energies (26 atoms, 24 k-points, bands at 27 k-points): 19 s on 16 vCPUs (Intel Xeon Platinum 8259CL).", "r²SCAN+SOC single point with band energies, 10 runs (26 atoms, 24 k-points): from 26 s (bands at 7 k-points) to 3.1 min (bands at 63 k-points) on 16 vCPUs (Intel Xeon), summing to 19 min.", "Gaussian-process model of a hybrid's correction to the bands, 3 runs: 4 to 5 s each on 4 vCPUs (Intel Xeon), summing to 14 s.", "HSE06+SOC single point with band energies, 3 runs (26 atoms, 12 k-points, light settings): from 4.1 min (bands at 9 k-points) to 5.7 min (bands at 12 k-points) on 32 vCPUs (Intel Xeon), summing to 14 min.", "r²SCAN+SOC single point with band energies, 10 runs (26 atoms, 24 k-points): from 2.1 min to 5.5 min (both of those: bands at 78 k-points) on 16 vCPUs (Intel Xeon), summing to 30 min.", "BoltzTraP2, band interpolation and Boltzmann transport, 3 runs (26 atoms, 18 bands): from 14 s (1,260 irreducible k-points) to 43 s (1,072 irreducible k-points) on 4 vCPUs, summing to 97 s.", "BoltzTraP2, band interpolation and search for valleys (26 atoms, 18 bands, 481 irreducible k-points): 7 s on 4 vCPUs (Intel Xeon).", "Together these used 21 vCPU-hours."]}}